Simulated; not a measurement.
{"formula": "NaCrSe2", "space_group": "R-3m", "property": "lattice thermal conductivity", "of": {"temperature_K": 600}, "method": {"name": "the phonons' Boltzmann equation with three-phonon, four-phonon and isotope scattering but none by spins, and wave-like tunnelling between branches, on forces from r²SCAN", "program": "The DFT code, phono3py 4.13 and FourPhonon 1.3, with our own scripts for the force constants", "known_error": "In our test of r²SCAN near 300 K on 44 crystals that are bonded in three dimensions, it lay typically 13% above single crystals' measured values and 50% above polycrystals', and one in ten was off by a factor of 2. None of those was a metal or a magnet, or held hydrogen."}, "notes": ["The conductivity is a mean over directions, for the perfect lattice as it is at 0 K, whether or not that survives to this temperature.", "The force constants were fitted to the forces in 108 randomly displaced supercells, with Born charges found by perturbation theory with PBEsol+U, on the crystal as relaxed in that, with a U of 2.8 eV on Cr.", "The forces are those of the ferromagnetic state that was calculated, at 0 K. Heat that the spins carry is left out, and so is their scattering of phonons. That scattering would lower the lattice's part, above all where the spins are disordered. In our test at 300 K, MnF₂, MnO and MnTe, and NiO and Fe₂O₃ with a U, came out at 0.7 to 1.4 times their measured conductivities, but Cr₂O₃ at 3.4 times.", "The strongest bonds set the cubic forces' share, which says little of a loosely held atom.", "The carriers' medians are weighted by the heat that each mode carries, and that of the free path needn't be the product of the other two. These medians follow whichever modes still carry the heat, so more scattering can raise them.", "The carriers' speed along a direction is only its part that way, and the figures that name no direction are of the mean.", "Branches are counted from the lowest at each wavevector.", "The phonons' mesh has 3,969 wavevectors, and a listed mode's share of the heat is that of all its equivalent wavevectors together. The modes nearest Γ also stand for the longer waves that the mesh misses, so their shares, and those of the lowest frequencies, depend on the mesh. The four-phonon rates are sampled at random, so the lifetime and share of a mode that is scattered mostly that way can be far off.", "Tunnelling between branches is in the conductivity, and is left out of the shares of the heat and of the medians.", "The heat capacity and the diffusivity too are the vibrations' alone.", "Wavevectors q are in the reciprocal axes of the conventional cell.", "The remaining notes are on the crystal's structure and ground state.", "r²SCAN can choose the wrong magnetic order, or give one to a crystal that really has none."], "caution": "The crystal's structure or ground state is in some doubt; see the notes after the results.", "structure": {"cell": {"a": 3.762, "c": 20.287}, "sites": [["Na", "3a", 0, 0, 0], ["Cr", "3b", 0, 0, 0.5], ["Se", "6c", 0, 0, 0.2342]], "relaxed_in": "r²SCAN", "starting_structure": "a measured one from the Crystallography Open Database"}, "values": {"conductivity_W_per_m_K": 3.2, "conductivity_by_axis_W_per_m_K": {"a": 4.1, "b": 4.1, "c": 1.4}, "isotopically_pure_conductivity_W_per_m_K": 3.2, "conductivity_in_100_nm_grains_W_per_m_K": 2.8, "conductivity_by_axis_within_one_100_nm_grain_W_per_m_K": {"a": 3.6, "b": 3.6, "c": 1.2}, "frequency_below_which_heat_is_carried_in_100_nm_grains_cm-1": {"50%": 91, "90%": 156}, "percent_of_heat_by_the_lowest_three_branches_in_100_nm_grains": 80, "lattice_thermal_diffusivity_mm2_per_s": 1.6, "isochoric_heat_capacity_MJ_per_m3_K": 1.97, "heat_carriers": {"median_free_path_nm": 9.2, "median_speed_km_per_s": 2.3, "median_lifetime_ps": 4.0, "percent_of_heat_capacity_that_carries_half_the_heat": 5.4}, "heat_carriers_along_the_best_direction": {"median_speed_km_per_s": 1.9, "median_lifetime_ps": 4.1, "percent_of_heat_capacity_that_carries_half_the_heat": 3.2}, "heat_carriers_along_the_worst_direction": {"median_speed_km_per_s": 1.1, "median_lifetime_ps": 2.9, "percent_of_heat_capacity_that_carries_half_the_heat": 4.4}, "frequency_below_which_heat_is_carried_cm-1": {"50%": 89, "90%": 152}, "percent_of_heat_by_frequency_cm-1": {"0 to 20": 5, "20 to 40": 7, "40 to 60": 9, "60 to 80": 18, "80 to 100": 25, "100 to 120": 15, "120 to 140": 7, "140 to 160": 6, "160 to 180": 3, "180 to 200": 1, "over 200": 5}, "percent_of_heat_by_branch": {"1": 23, "2": 32, "3": 28, "4": 3, "5": 4, "6": 3, "7 to 12": 8}, "modes_that_carry_the_most_heat": [{"branch": 3, "at": "q = (1/21, 0, 0)", "equivalent_wavevectors": 6, "frequency_cm-1": 24, "speed_km_per_s": 5.0, "lifetime_ps": 17, "percent_of_heat": 1.8}, {"branch": 2, "at": "q = (1/21, 0, 0)", "equivalent_wavevectors": 6, "frequency_cm-1": 15, "speed_km_per_s": 3.1, "lifetime_ps": 35, "percent_of_heat": 1.5}, {"branch": 1, "at": "q = (0, 1/21, 1/3)", "equivalent_wavevectors": 6, "frequency_cm-1": 20, "speed_km_per_s": 2.7, "lifetime_ps": 33, "percent_of_heat": 1.1}, {"branch": 2, "at": "q = (1/21, 0, 1/3)", "equivalent_wavevectors": 6, "frequency_cm-1": 19, "speed_km_per_s": 2.6, "lifetime_ps": 36, "percent_of_heat": 1.0}, {"branch": 3, "at": "q = (2/21, 1/21, 0)", "equivalent_wavevectors": 12, "frequency_cm-1": 63, "speed_km_per_s": 4.6, "lifetime_ps": 6.7, "percent_of_heat": 0.8}, {"branch": 3, "at": "q = (1/21, 1/7, 1/3)", "equivalent_wavevectors": 12, "frequency_cm-1": 83, "speed_km_per_s": 4.1, "lifetime_ps": 6.8, "percent_of_heat": 0.7}, {"branch": 1, "at": "q = (1/21, 0, 1/3)", "equivalent_wavevectors": 6, "frequency_cm-1": 18, "speed_km_per_s": 2.4, "lifetime_ps": 26, "percent_of_heat": 0.6}, {"branch": 3, "at": "q = (0, 0, 1/3)", "equivalent_wavevectors": 2, "frequency_cm-1": 22, "speed_km_per_s": 4.0, "lifetime_ps": 21, "percent_of_heat": 0.6}], "heat_capacity_weighted_anharmonic_linewidth_percent_of_frequency": 3.4, "that_linewidth_without_four_phonon_scattering_percent": 1.6, "cubic_forces_at_classical_thermal_displacements_percent_of_harmonic": 26, "four_phonon_percent_of_heat_carrying_phonons_scattering": 25, "tunnelling_percent_of_conductivity": 6}, "ground_state": {"method": "r²SCAN", "program": "dft", "energy_above_hull_meV_per_atom": 0, "magnetic_order": "ferromagnetic", "kind_of_order_is_decided_in_this_method": false}, "notes_on_the_results": {"notes": ["The conductivity would be 52% higher without four-phonon scattering, and 2% lower in the relaxation-time approximation. The rise without four-phonon scattering is more than those collisions' share suggests, partly since it rests on modes with little other scattering, which are sampled coarsely.", "Our own correction for the longest sound waves, which phono3py's mesh samples poorly, gives 3% of the conductivity.", "The grains' walls are taken to scatter every phonon. The conductivity in grains includes 0.19 W/(m K) of tunnelling, which was calculated again with the walls' scattering added to the modes' widths. The values by axis within one grain include tunnelling.", "Tunnelling isn't calculated again for the mean values without four-phonon scattering and with one isotope of each element, but is held at 0.18 W/(m K).", "By the fitted force constants, the lowest optical mode at Γ is 131 cm⁻¹, moving the atoms mostly perpendicular to c, with 90% of its kinetic energy on Na; and the lowest mode of the waves that double the cell, at q = (0, 0, 3/2), is 44 cm⁻¹, moving the atoms mostly perpendicular to c, with 74% of its kinetic energy on Se and 26% on Cr. A mode can be low because its atoms are heavy, so these shares needn't show which atom is held most loosely.", "A separate calculation of its harmonic spectrum, by frozen waves, found no imaginary mode at its own wavevectors.", "The remaining notes are on the crystal's structure and ground state.", "The magnetic order is undecided, since the lowest states are too close to rank with confidence.", "The gap depends on the order: in r²SCAN and on the same k-points, another state, with opposed spins and no net moment, has a gap that is 0.25 eV wider.", "Without a U, the gap in r²SCAN of a compound with moments on an open d shell can be several times too narrow."]}, "run_times": {"this_property": ["Drawing of randomly displaced supercells: 1 s on 4 vCPUs (AMD EPYC).", "r²SCAN single point, 84 runs (spin-polarised): from 9 s (32 atoms, 2×2×2 k-mesh) to 40 s (32 atoms, 18 k-points) on 16 vCPUs, summing to 24 min.", "r²SCAN single point, 28 runs (spin-polarised): from 23 s (16 atoms, 18 k-points) to 37 s (28 atoms, 2×2×2 k-mesh) on 4 vCPUs (AMD EPYC), summing to 14 min.", "PBEsol+U single point, 3 runs (4 atoms, spin-polarised): from 5 s (108 k-points) to 9 s (512 k-points) on 4 vCPUs (AMD EPYC), summing to 22 s.", "PBEsol+U relaxation (4 atoms, 256 k-points, spin-polarised, 5 steps): 11 s on 4 vCPUs (AMD EPYC).", "PBEsol+U single point with band energies, 3 runs (4 atoms, 500 k-points, spin-polarised): from 8 s (bands at 11 k-points) to 10 s (bands at 155 k-points) on 4 vCPUs (AMD EPYC), summing to 27 s.", "PBEsol+U DFPT permittivity and Born charges with their ground state (4 atoms, 256 k-points, 500-point k-mesh for the density and further k-points of its own for the field's response, spin-polarised): 2.0 min on 4 vCPUs (AMD EPYC).", "phono3py and FourPhonon, phonon Boltzmann transport with three-phonon scattering and randomly sampled four-phonon processes, after a fit of force constants to given forces (4 atoms, 3,969 three-phonon q-points): 3.7 min on 16 vCPUs (AMD EPYC).", "Together these used 8.6 vCPU-hours."]}}